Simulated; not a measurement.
{"formula": "HfPt", "space_group": "Cmcm", "property": "thermal expansion", "method": {"name": "the quasi-harmonic approximation to first order (Grüneisen's relation), by finite displacements in r²SCAN", "program": "The DFT code for the forces and stresses, with our own scripts for the phonons and their sums", "known_error": "In our test of r²SCAN on 24 metals, mostly elements, the mean coefficient near 300 K was typically 10% from the measured one, and nine in ten were within 27%, while along an axis r²SCAN and PBEsol differed by up to 7 × 10⁻⁶/K in seven metals, and by 17 in a layered one."}, "notes": ["The phonons are frozen waves at 2 special wavevectors, in supercells of up to 16 atoms, with the crystal pulled and pushed by up to 0.8%.", "The modes and the stiffness are kept as at 0 K, so above 300 K a real crystal's coefficient usually rises further than these do.", "The full quasi-harmonic approximation, which lets the crystal soften as it swells, is no surer than the first order. Here the full approximation takes each frequency as a straight line in the strain. In our test on seven cubic crystals, a fifth to a third of its rise over the first-order value came from that simplification.", "In our test, a finer set of wavevectors typically moved the Grüneisen parameter of a group of modes by under 0.1, but by up to 0.4, and its mean frequency by up to 6%.", "The listed modes are at the volume of 0 K, and their Grüneisen parameters are for pressure from all sides. A single mode's is less sure than a group's, above all at a low frequency.", "In a metal the axes are much less sure than their mean.", "Left out are defects, melting and other changes of phase, and any anharmonicity beyond the modes' shift with strain.", "A mean coefficient is over the directions, and at one temperature unless a range is named. The bulk moduli are Reuss's bound. Those at 0 and 300 K are the static lattice's at those temperatures' volumes, so they have only the softening that comes from swelling. The modes are grouped by frequency, and their Grüneisen parameters are weighted by heat capacity. Those, the thermal pressures and any compliances are at the volume of 0 K with zero-point motion, and the mean coefficient is the thermal pressure over three times the modulus there.", "Wavevectors q are in the reciprocal axes of the conventional cell.", "The values leave out spin–orbit coupling."], "caution": "Some of these results are doubtful; see the notes after them.", "values": {"mean_linear_expansion_at_300_K_1e-6_per_K": 7.9, "expansion_by_axis_at_300_K_1e-6_per_K": {"a": 14.0, "b": 1.1, "c": 8.6}, "thermal_pressure_by_axis_at_300_K_MPa_per_K": {"a": 4.7, "b": 3.3, "c": 5.1}, "compliances_at_0_K_per_TPa": {"S11": 8.12, "S22": 4.4, "S33": 6.64, "S12": -1.07, "S13": -4.11, "S23": -1.69}, "mean_linear_expansion_by_temperature_1e-6_per_K": {"100 K": 6.3, "200 K": 7.6, "300 K": 7.9, "400 K": 8.0, "500 K": 8.1, "700 K": 8.2, "1000 K": 8.3, "1300 K": null}, "mean_linear_expansion_from_300_to_1000_K_1e-6_per_K": 8.1, "fully_quasi_harmonic_expansion_at_300_K_1e-6_per_K": 8.3, "electrons_part_of_expansion_1e-6_per_K": 0.1, "mean_gruneisen_parameter_at_300_K": 1.99, "mean_frequency_by_third_of_the_modes_cm-1": {"lowest": 74, "middle": 117, "highest": 148}, "gruneisen_parameter_by_third_of_the_modes": {"lowest": 1.6, "middle": 2.2, "highest": 2.2}, "part_of_mean_expansion_by_third_of_the_modes_1e-6_per_K": {"lowest": 2.1, "middle": 2.8, "highest": 2.8}, "thermal_pressure_at_300_K_MPa_per_K": 4.4, "zero_point_swelling_percent_of_volume": 0.2, "volume_at_300_K_Å3_per_atom": 18.79, "density_at_300_K_g_per_cm3": 16.5, "static_bulk_modulus_GPa": 186, "bulk_modulus_at_0_K_GPa": 184, "bulk_modulus_at_300_K_GPa": 181, "heat_capacity_at_constant_pressure_at_300_K_J_per_K_mol_atoms": 25.0, "specific_heat_at_300_K_J_per_g_K": 0.134, "electrons_part_of_heat_capacity_J_per_K_mol_atoms": 0.3, "calculated_wavevectors": [{"at": "q = (0, 1, 1/4)", "percent_of_zone": 50.0, "modes_as_cm-1_and_gruneisen_parameter": [[64, 0.5], [72, 2.0], [76, 2.5], [82, 1.8], [111, 2.1], [113, 2.0], [116, 2.4], [119, 2.6], [133, 2.0], [136, 1.9], [160, 2.1], [161, 2.1]]}, {"at": "q = (1/2, 1/2, 1/4)", "percent_of_zone": 50.0, "modes_as_cm-1_and_gruneisen_parameter": [[49, 0.9], [65, 1.7], [90, 1.8], [91, 1.7], [100, 1.8], [121, 2.1], [125, 1.8], [130, 2.5], [141, 2.5], [143, 2.2], [156, 2.3], [157, 2.6]]}]}, "measured": ["Measured on HfPt (Pm-3m): volume 16.85 Å³/atom (diffraction)."], "structure": {"cell": {"a": 3.381, "b": 10.321, "c": 4.277}, "sites": [["Hf", "4c", 0, 0.1421, 0.25], ["Pt", "4c", 0, 0.4074, 0.25]], "relaxed_in": "r²SCAN", "starting_structure": "a calculated one from the Materials Project"}, "ground_state": {"method": "r²SCAN", "program": "dft", "energy_above_hull_meV_per_atom": 0, "magnetic_order": "none"}, "notes_on_the_results": {"notes": ["The wavevectors were chosen by the learned potentials PET-OMAD and PET-MAD, which give 8.8 and 8.1 × 10⁻⁶/K for the mean coefficient at 300 K, on structures that the potentials relaxed and DFT didn't. To judge by them, this set may miss the mean coefficient by 0.4 × 10⁻⁶/K, and an axis by 1.6.", "By 1300 K its length along an axis has changed by over 1.7%, beyond which this first-order theory isn't trusted. At face value, and if the crystal stays solid, its mean coefficient is 8.4 × 10⁻⁶/K at 1300 K, which isn't counted as a result.", "No mode at these wavevectors has a negative Grüneisen parameter.", "In DFT the crystal has no imaginary mode at the wavevectors that were calculated for these numbers, near the volume that zero-point motion gives it. The electrons are smeared by 0.25 eV, which can hide an instability that comes from states near the Fermi level. The crystal is stable throughout the zone in the learned potentials PET-OMAD, PET-MAD and PET-OMat, on structures that the potentials relaxed and DFT didn't.", "A separate calculation of its harmonic spectrum, by frozen waves, found no imaginary mode at its own wavevectors."]}, "run_times": {"this_property": ["The learned potential PET-OMAD, relaxation, and quasi-harmonic phonons in supercells (4-atom unit cell): 87 s on 4 vCPUs (AMD EPYC).", "The learned potential PET-MAD, relaxation, and quasi-harmonic phonons in supercells (4-atom unit cell): 96 s on 4 vCPUs (AMD EPYC).", "The learned potential PET-OMat, relaxation, and quasi-harmonic phonons in supercells (4-atom unit cell): 82 s on 4 vCPUs (AMD EPYC).", "r²SCAN single point, 20 runs (4 atoms, 1,920 k-points): from 33 s (534 eV cutoff) to 67 s on 4 vCPUs (Intel Xeon), summing to 18 min.", "r²SCAN single point, 30 runs (16 atoms): from 23 s to 79 s (both of those: 108 k-points) on 16 vCPUs, summing to 23 min.", "Together these used 7.7 vCPU-hours."]}}